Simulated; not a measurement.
{"formula": "Al2O3", "space_group": "Pbca", "property": "effective masses", "method": {"name": "r²SCAN without spin–orbit coupling or phonons, as the bare bands' conductivity masses, averaged over each edge's carriers at 300 K", "program": "The DFT code and BoltzTraP2 26.3.1", "known_error": "In our tests against HSE06 with spin–orbit coupling, r²SCAN's mean masses were 8% off for the electrons of 12 semiconductors and 13% off for the holes of nine, which were mostly too light."}, "notes": ["A carrier's mass is the harmonic mean over directions.", "The distance to the next band is the least at one k-point, among the states within 0.1 eV of the edge.", "The remaining notes are on the crystal's structure and ground state.", "The gap in r²SCAN is typically 20 to 30% too narrow, by our tests."], "values": {"electron_mass_mₑ": 0.4, "electron_masses_by_direction_mₑ": {"along b": 0.39, "along a": 0.4, "along c": 0.41}, "electron_density_of_states_mass_mₑ": 0.4, "effective_density_of_conduction_states_at_300_K_per_cm3": 6.2e+18, "conduction_bottom_at": "Γ", "distance_to_the_next_conduction_band_eV": 0.86, "hole_mass_mₑ": 2.7, "hole_masses_by_direction_mₑ": {"along c": 1.9, "along a": 3.2, "along b": 3.9}, "hole_density_of_states_mass_mₑ": 3.3, "effective_density_of_valence_states_at_300_K_per_cm3": 1.5e+20, "valence_top_at": "Γ", "distance_to_the_next_valence_band_eV": 0.0}, "structure": {"cell": {"a": 4.782, "b": 5.042, "c": 13.955}, "sites": [["Al", "8c", 0.0003, 0.1834, 0.0731], ["Al", "8c", 0.0024, 0.2455, 0.3216], ["O", "8c", 0.1433, 0.1165, 0.2033], ["O", "8c", 0.1532, 0.6649, 0.5498], ["O", "8c", 0.1976, 0.5385, 0.8766]], "relaxed_in": "r²SCAN", "starting_structure": "a calculated one from the Materials Project"}, "ground_state": {"method": "r²SCAN", "program": "dft", "energy_above_hull_meV_per_atom": 52, "magnetic_order": "none"}, "notes_on_the_results": {"notes": ["The remaining notes are on the crystal's structure and ground state.", "The crystal lies 52 meV per atom above another structure of this formula, a measured one (COD 2300448) in space group R-3c."]}, "run_times": {"this_property": ["r²SCAN single point with band energies, 6 runs (40 atoms, 32 k-points): from 13 s (bands at 186 k-points) to 77 s (bands at 320 k-points) on 16 vCPUs, summing to 3.5 min.", "BoltzTraP2, band interpolation and Boltzmann transport (40 atoms, 10 bands, 552 irreducible k-points): 14 s on 4 vCPUs (Intel Xeon).", "Together these used 56 vCPU-minutes."]}}